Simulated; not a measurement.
{"material": "Rh(001) on ZrO₂(111) (baddeleyite structure)", "family": "metal films on oxides and halides", "design": {"metal": "Rh(001)", "substrate": "ZrO2(111)"}, "interface": "Rh(001) on ZrO₂(111) (baddeleyite structure)", "metal_structure": "fcc", "model": "A clean film on a clean face, at 0 K. It is strained to a common cell with at least six of its atoms to a layer, and never to a smaller one or a multiple of that, even where the two lattices match, so it usually meets the face at many different sites. The work of adhesion is the work to part them, or twice the metal's surface energy if that is less. The contact angle follows from it by the Young–Dupré equation.", "method": "r²SCAN+rVV10 with PAW at 450 eV, in the DFT code. The learned potential PET-MAD searched for the face's reconstruction and the film's placing, and DFT relaxed the lowest that it found, with the ceramic's lower half held and the film's outer layers rigid. There is no dipole correction. Each material's crystal and surface energy, and an insulator's band edges, were calculated once beforehand, and aren't among this design's timed runs.", "check_against_measurements": {"summary": "The work of adhesion was compared with published wetting, mostly read at second hand (Harding 1970, Ogino 1973, Li 1992, Gladkikh 2015, and others). Nearly all is of liquid drops, whose works were divided by 0.78, the median ratio of the liquids' measured tensions to the calculated surface energies. On 46 pairs, changes were 0.73 J/m² off, against 0.84 for predicting none, but changes of substrate alone were no better than predicting none, and Fe, Co and Ni on silica came out about 1 J/m² too low. So the least change is supported only for a change of metal. A single contact angle, fitted to all pairs, does better, at 0.60. Pairs that reacted in the laboratory were left out, though some are allowed here, such as Ti on MgO. The angle was not scored, and the height and the barrier are unchecked. Three pairs that were found later, on Y₂O₃ and BaTiO₃, were missed by 0.4 to 0.6 J/m², and leave those figures nearly as they are. Only 16 of the listed crystals were compared, so the rest are unchecked, as are films of Sb, Bi and compounds.", "properties": {"work of adhesion": {"bar": "missed, with an error in a change of 0.73 J/m² where at most 0.45 was allowed, and 73% of signs right where 80% were needed", "least_change_taken_as_resolved": "0.8 J/m²"}}, "failed": {"a work of adhesion's change between two substrates": "an error in a change of 0.68 J/m², against a bar of 0.45 and 0.60 for predicting no change"}}, "work_of_adhesion_J_per_m2": 1.68, "work_to_part_J_per_m2": 1.68, "work_to_part_before_sides_relax_J_per_m2": 2.11, "work_to_part_by_PET_MAD_J_per_m2": 1.01, "given_back_as_sides_relax_J_per_m2": {"film": 0.1, "ceramic": 0.33}, "contact_angle_degrees": 117, "metal_surface_energy_J_per_m2": 3.08, "ceramic_surface_energy_mean_of_both_faces_J_per_m2": 1.57, "first_layer_above_highest_ceramic_atom_angstrom": 1.52, "first_layer_to_nearest_ceramic_atom": {"Rh–O": {"least_angstrom": 2.05, "mean_angstrom": 2.34, "film_atoms": 14, "film_atoms_near_the_least": 10, "near_means_within_angstrom": 0.35}, "Rh–Zr": {"least_angstrom": 2.75, "mean_angstrom": 3.05, "film_atoms": 14, "film_atoms_near_the_least": 10, "near_means_within_angstrom": 0.35}}, "in_the_top_angstrom_of_a_cell_of_the_bare_face": "4 O and 1 Zr", "area_angstrom2": 98.8, "film_principal_strains": [0.0174, -0.0329], "angle_as_laid_between_film_shortest_in_plane_bond_and_face_shortest_repeat_degrees": 20.7, "k_mesh": [4, 2, 1], "electron_barrier_with_HSE06_edges_eV": 1.88, "ceramic_HSE06_gap_on_its_mesh_eV": 5.23, "barrier_range_over_the_middle_atoms_eV": 0.83, "barrier_definition": "The bulk's HSE06 conduction edge, lined up on the electrostatic potential at the slab's middle atoms, less the slab's r²SCAN+rVV10 Fermi level. The range is the span of those atoms' line-ups. That span is between single sites of a thin, relaxed slab, and isn't the mean's error. In 173 test designs the innermost atoms alone moved the mean by at most about 0.25 eV.", "bulk_HSE06_and_r2SCAN_edges_seconds_on_16_CPUs": 103, "crystals": ["ZrO₂ is indexed in P21/c, with a = 5.131 Å, b = 5.232 Å, c = 5.290 Å, β = 99.2°, as DFT relaxed it."], "structure_relaxed_by_PET_MAD": {"cell_angstrom": [[-3.144, 6.743, 0.0], [-11.512, -6.743, 0.0], [0.0, 0.0, 26.2]], "elements": ["O", "O", "O", "O", "O", "O", "O", "O", "Zr", "Zr", "Zr", "Zr", "Zr", "Zr", "Zr", "Zr", "O", "O", "O", "O", "O", "O", "O", "O", "O", "O", "O", "O", "O", "O", "O", "O", "Zr", "Zr", "Zr", "Zr", "Zr", "Zr", "Zr", "Zr", "O", "O", "O", "O", "O", "O", "O", "O", "O", "O", "O", "O", "O", "O", "O", "O", "Zr", "Zr", "Zr", "Zr", "Zr", "Zr", "Zr", "Zr", "O", "O", "O", "O", "O", "O", "O", "O", "Rh", "Rh", "Rh", "Rh", "Rh", "Rh", "Rh", "Rh", "Rh", "Rh", "Rh", "Rh", "Rh", "Rh", "Rh", "Rh", "Rh", "Rh", "Rh", "Rh", "Rh", "Rh", "Rh", "Rh", "Rh", "Rh", "Rh", "Rh", "Rh", "Rh", "Rh", "Rh", "Rh", "Rh", "Rh", "Rh", "Rh", "Rh", "Rh", "Rh", "Rh", "Rh", "Rh", "Rh", "Rh", "Rh", "Rh", "Rh", "Rh", "Rh", "Rh", "Rh", "Rh", "Rh", "Rh", "Rh"], "positions_angstrom": [[-4.007, 3.567, 5.5], [-8.192, -3.177, 5.5], [-8.403, 2.902, 5.769], [-12.588, -3.841, 5.769], [-3.177, -1.284, 5.839], [-10.505, -1.284, 5.839], [-6.686, -0.474, 6.024], [-14.014, -0.474, 6.024], [-4.341, 5.273, 6.437], [-8.526, -1.471, 6.437], [-4.935, -1.862, 6.503], [-12.264, -1.862, 6.503], [-2.982, 2.312, 6.693], [-10.31, 2.312, 6.693], [-6.967, 1.599, 6.773], [-11.151, -5.144, 6.773], [-1.545, 0.697, 7.093], [-8.874, 0.697, 7.093], [-4.898, 1.574, 7.156], [-9.082, -5.169, 7.156], [-2.702, 4.116, 7.619], [-6.886, -2.627, 7.619], [-7.02, 3.471, 7.751], [-11.204, -3.272, 7.751], [-4.719, -0.917, 8.326], [-12.047, -0.917, 8.326], [-4.878, 5.175, 8.499], [-9.062, -1.568, 8.499], [-6.898, 0.945, 8.73], [-11.082, -5.798, 8.73], [-2.964, 1.859, 8.908], [-10.292, 1.859, 8.908], [-4.876, 0.882, 9.282], [-12.204, 0.882, 9.282], [-1.451, 0.402, 9.359], [-8.779, 0.402, 9.359], [-6.757, 4.445, 9.516], [-10.941, -2.299, 9.516], [-3.319, 3.969, 9.622], [-7.474, -2.777, 9.63], [-5.185, 2.969, 9.988], [-9.376, -3.739, 9.991], [-5.486, -2.811, 10.2], [-12.806, -2.846, 10.19], [-3.296, -0.364, 10.369], [-10.65, -0.327, 10.388], [-3.444, 5.792, 10.529], [-7.669, -0.986, 10.584], [-1.208, 1.36, 11.18], [-8.43, 1.373, 11.156], [-5.386, 0.73, 11.405], [-12.785, 0.779, 11.328], [-3.301, 3.32, 11.685], [-7.463, -3.483, 11.723], [-6.641, 4.085, 11.777], [-10.867, -2.545, 11.808], [-8.556, 3.159, 12.202], [-12.8, -3.546, 12.193], [-5.112, 2.64, 12.262], [-9.387, -4.027, 12.166], [-0.046, -0.026, 12.354], [-7.346, -0.071, 12.399], [-3.81, -0.566, 12.433], [-11.254, -0.452, 12.442], [-5.651, -1.499, 12.853], [-13.117, -1.439, 12.76], [-1.802, -0.851, 12.931], [-9.272, -0.494, 13.0], [-7.009, 1.851, 13.133], [-11.254, -4.792, 13.068], [-3.687, 1.351, 13.333], [-11.513, 1.426, 13.423], [-14.386, -4.103, 14.895], [-16.033, -0.736, 14.934], [-16.928, -3.144, 15.054], [-17.95, -5.532, 15.026], [-18.575, 0.238, 15.093], [-19.51, -2.165, 14.874], [-20.506, -4.543, 15.07], [-21.364, -7.039, 14.997], [-22.037, -1.219, 15.104], [-23.043, -3.594, 15.005], [-23.968, -6.064, 15.093], [-13.429, -1.712, 14.827], [-25.571, -2.634, 15.049], [-14.973, 1.69, 15.012], [-12.713, -3.351, 16.84], [-14.198, -0.018, 16.849], [-15.186, -2.399, 16.833], [-16.195, -4.779, 16.934], [-16.71, 0.957, 16.877], [-17.783, -1.41, 16.896], [-18.761, -3.788, 16.857], [-19.671, -6.258, 16.939], [-20.308, -0.451, 16.894], [-21.249, -2.898, 16.937], [-22.199, -5.319, 16.913], [-23.182, -7.719, 16.906], [-23.779, -1.963, 16.892], [-24.789, -4.329, 16.937], [-14.419, -4.095, 18.806], [-15.991, -0.723, 18.806], [-16.962, -3.132, 18.806], [-17.933, -5.54, 18.806], [-18.534, 0.24, 18.806], [-19.505, -2.168, 18.806], [-20.476, -4.576, 18.806], [-21.447, -6.985, 18.806], [-22.048, -1.205, 18.806], [-23.019, -3.613, 18.806], [-23.99, -6.022, 18.806], [-13.448, -1.686, 18.806], [-25.562, -2.65, 18.806], [-15.02, 1.685, 18.806], [-12.662, -3.372, 20.7], [-14.234, -0.001, 20.7], [-15.205, -2.409, 20.7], [-16.176, -4.817, 20.7], [-16.777, 0.963, 20.7], [-17.748, -1.446, 20.7], [-18.719, -3.854, 20.7], [-19.69, -6.262, 20.7], [-20.291, -0.482, 20.7], [-21.262, -2.891, 20.7], [-22.233, -5.299, 20.7], [-23.204, -7.708, 20.7], [-23.805, -1.927, 20.7], [-24.776, -4.336, 20.7]]}, "structure_relaxed_by_DFT": {"cell_angstrom": [[-3.144, 6.743, 0.0], [-11.512, -6.743, 0.0], [0.0, 0.0, 26.2]], "elements": ["O", "O", "O", "O", "O", "O", "O", "O", "Zr", "Zr", "Zr", "Zr", "Zr", "Zr", "Zr", "Zr", "O", "O", "O", "O", "O", "O", "O", "O", "O", "O", "O", "O", "O", "O", "O", "O", "Zr", "Zr", "Zr", "Zr", "Zr", "Zr", "Zr", "Zr", "O", "O", "O", "O", "O", "O", "O", "O", "O", "O", "O", "O", "O", "O", "O", "O", "Zr", "Zr", "Zr", "Zr", "Zr", "Zr", "Zr", "Zr", "O", "O", "O", "O", "O", "O", "O", "O", "Rh", "Rh", "Rh", "Rh", "Rh", "Rh", "Rh", "Rh", "Rh", "Rh", "Rh", "Rh", "Rh", "Rh", "Rh", "Rh", "Rh", "Rh", "Rh", "Rh", "Rh", "Rh", "Rh", "Rh", "Rh", "Rh", "Rh", "Rh", "Rh", "Rh", "Rh", "Rh", "Rh", "Rh", "Rh", "Rh", "Rh", "Rh", "Rh", "Rh", "Rh", "Rh", "Rh", "Rh", "Rh", "Rh", "Rh", "Rh", "Rh", "Rh", "Rh", "Rh", "Rh", "Rh", "Rh", "Rh"], "positions_angstrom": [[-4.007, 3.567, 5.5], [-8.192, -3.177, 5.5], [-8.403, 2.902, 5.769], [-12.588, -3.841, 5.769], [-3.177, -1.284, 5.839], [-10.505, -1.284, 5.839], [-6.686, -0.474, 6.024], [-14.014, -0.474, 6.024], [-4.341, 5.273, 6.437], [-8.526, -1.471, 6.437], [-4.935, -1.862, 6.503], [-12.264, -1.862, 6.503], [-2.982, 2.312, 6.693], [-10.31, 2.312, 6.693], [-6.967, 1.599, 6.773], [-11.151, -5.144, 6.773], [-1.545, 0.697, 7.093], [-8.874, 0.697, 7.093], [-4.898, 1.574, 7.156], [-9.082, -5.169, 7.156], [-2.702, 4.116, 7.619], [-6.886, -2.627, 7.619], [-7.02, 3.471, 7.751], [-11.204, -3.272, 7.751], [-4.719, -0.917, 8.326], [-12.047, -0.917, 8.326], [-4.878, 5.175, 8.499], [-9.062, -1.568, 8.499], [-6.898, 0.945, 8.73], [-11.082, -5.798, 8.73], [-2.964, 1.859, 8.908], [-10.292, 1.859, 8.908], [-4.876, 0.882, 9.282], [-12.204, 0.882, 9.282], [-1.451, 0.402, 9.359], [-8.779, 0.402, 9.359], [-6.757, 4.445, 9.516], [-10.941, -2.299, 9.516], [-3.322, 3.97, 9.631], [-7.471, -2.78, 9.634], [-5.189, 2.962, 9.974], [-9.389, -3.737, 9.986], [-5.488, -2.782, 10.187], [-12.808, -2.836, 10.175], [-3.292, -0.358, 10.357], [-10.652, -0.316, 10.372], [-3.443, 5.792, 10.527], [-7.701, -1.008, 10.589], [-1.198, 1.374, 11.162], [-8.382, 1.396, 11.103], [-5.385, 0.707, 11.393], [-12.77, 0.787, 11.332], [-3.301, 3.302, 11.673], [-7.449, -3.531, 11.691], [-6.636, 4.088, 11.758], [-10.873, -2.513, 11.798], [-8.55, 3.148, 12.185], [-12.803, -3.534, 12.18], [-5.113, 2.622, 12.267], [-9.386, -3.99, 12.166], [-0.042, -0.008, 12.346], [-7.337, -0.082, 12.387], [-3.816, -0.584, 12.416], [-11.268, -0.43, 12.421], [-5.666, -1.523, 12.831], [-13.137, -1.439, 12.736], [-1.807, -0.809, 12.901], [-9.303, -0.364, 12.942], [-7.016, 1.838, 13.105], [-11.252, -4.765, 13.044], [-3.697, 1.343, 13.326], [-11.547, 1.474, 13.449], [-14.41, -4.115, 14.857], [-16.028, -0.766, 14.916], [-16.957, -3.162, 15.024], [-17.945, -5.564, 14.996], [-18.592, 0.19, 15.051], [-19.521, -2.198, 14.831], [-20.505, -4.582, 15.045], [-21.382, -7.057, 14.944], [-22.057, -1.242, 15.051], [-23.022, -3.628, 14.922], [-24.008, -6.109, 15.058], [-13.423, -1.747, 14.827], [-25.557, -2.67, 15.035], [-15.019, 1.653, 14.981], [-12.724, -3.384, 16.819], [-14.224, -0.044, 16.83], [-15.205, -2.441, 16.813], [-16.201, -4.816, 16.886], [-16.729, 0.927, 16.852], [-17.786, -1.442, 16.861], [-18.767, -3.825, 16.835], [-19.677, -6.294, 16.89], [-20.316, -0.485, 16.863], [-21.265, -2.93, 16.889], [-22.208, -5.353, 16.867], [-23.196, -7.751, 16.874], [-23.789, -1.995, 16.851], [-24.796, -4.36, 16.894], [-14.426, -4.122, 18.771], [-15.998, -0.751, 18.771], [-16.968, -3.159, 18.771], [-17.94, -5.568, 18.771], [-18.54, 0.213, 18.771], [-19.511, -2.196, 18.771], [-20.482, -4.604, 18.771], [-21.453, -7.012, 18.771], [-22.054, -1.232, 18.771], [-23.025, -3.641, 18.771], [-23.996, -6.049, 18.771], [-13.455, -1.714, 18.771], [-25.568, -2.677, 18.771], [-15.027, 1.658, 18.771], [-12.669, -3.4, 20.665], [-14.241, -0.028, 20.665], [-15.212, -2.437, 20.665], [-16.183, -4.845, 20.665], [-16.784, 0.935, 20.665], [-17.754, -1.473, 20.665], [-18.726, -3.882, 20.665], [-19.696, -6.29, 20.665], [-20.297, -0.51, 20.665], [-21.268, -2.918, 20.665], [-22.239, -5.327, 20.665], [-23.21, -7.735, 20.665], [-23.811, -1.955, 20.665], [-24.782, -4.363, 20.665]]}, "run_times": ["search of a film's placings with PET-MAD (128 atoms): 145 s on 16 vCPUs (Intel Xeon).", "r²SCAN+rVV10 relaxation of a slab, 5 runs (56 to 128 atoms): 27 to 468 s each on 16 vCPUs (AMD EPYC).", "r²SCAN+rVV10 levels of a slab (128 atoms): 120 s on 16 vCPUs (Intel Xeon)."]}